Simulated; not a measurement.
{"formula": "U2Co3Si5", "space_group": "Ibam", "property": "magnetic ground state among collinear orders", "method": {"name": "r²SCAN", "program": "dft", "known_error": "On compounds of Ce, Yb and the actinides in our tests, it told rightly whether a magnet has a net moment or is an antiferromagnet in 29 of 41, and gave moments to 30 of 43 that have no magnetic order."}, "notes": ["The moments are spins alone, and a site's is that within a sphere whose radius is about 0.4 of its atom's shortest bond.", "A label such as Co1 counts that element's sites, in the structure's order.", "The values with spin–orbit coupling rest on a further run, with no atom moved and the spins started along c. All the others leave it out.", "A partly filled 5f shell has several states in r²SCAN, and a calculation can end in one that is up to 0.1 eV per atom above the lowest, with another gap and another ranking of the magnetic orders. In our tests, r²SCAN's volumes for metals with moments on uranium ran from 4% too small to 7% too large.", "The moments on uranium are the spins alone, without the orbital moment, which opposes the spin and is usually as large or larger. The real moments on uranium, and their order, may be quite different, and in many such metals they vanish.", "DFT can miss strong correlation in the 5f bands of uranium, so the real states at the Fermi level may be quite different.", "r²SCAN can give a metal moments that are too large, or that the real one lacks, and can choose the wrong order."], "caution": "Some of these results are doubtful; see the notes after them.", "structure": {"cell": {"a": 9.6, "b": 10.904, "c": 5.648}, "sites": [["U", "8j", 0.2377, 0.369, 0], ["Co", "4a", 0, 0, 0.25], ["Co", "8j", 0.1202, 0.6366, 0], ["Si", "4b", 0.5, 0, 0.25], ["Si", "8g", 0, 0.2381, 0.25], ["Si", "8j", 0.1476, 0.105, 0]], "relaxed_in": "r²SCAN", "starting_structure": "a calculated one from the Materials Project"}, "values": {"magnetic_order": "antiferromagnetic", "kind_of_order_is_decided_in_this_method": true, "net_moment_μB_per_formula_unit": 0.0, "site_moments_μB": {"U": [1.82, -1.82], "Co1": [0.8, -0.8]}, "with_spin_orbit": {"sizes_of_spin_moments_μB": {"U": 1.63, "Co": {"from": 0.01, "to": 0.8}}}, "without_it_on_the_same_k_points": {"sizes_of_spin_moments_μB": {"U": 1.81, "Co": {"from": 0.0, "to": 0.8}}}, "list_of_orders": [{"order": "the ground state's order (spins opposed in none of the Co1–Co1 pairs at 2.82 Å, none of the Co1–U pairs at 3.22 Å and all of the U–U pairs at 3.83 Å)", "energy_meV_per_magnetic_atom": -18.1}, {"order": "spins opposed in none of the Co1–Co1 pairs at 2.82 Å, 1/4 of the Co1–U pairs at 3.22 Å and half of the U–U pairs at 3.83 Å", "energy_meV_per_magnetic_atom": -1.2}, {"order": "spins opposed in none of the Co1–Co1 pairs at 2.82 Å, half of the Co1–U pairs at 3.22 Å and none of the U–U pairs at 3.83 Å", "energy_meV_per_magnetic_atom": -0.8}, {"order": "parallel spins", "energy_meV_per_magnetic_atom": 0}]}, "ground_state": {"method": "r²SCAN", "program": "dft", "energy_above_hull_meV_per_atom": 0}, "notes_on_the_results": {"notes": ["By their coarse meshes of k-points, the list's energies can be several meV off.", "Spins are parallel out to 3.22 Å, and opposed in all of the U–U pairs at 3.84 Å and in none at 4.02 Å. The spins form (010) layers 1.4 to 2.6 Å apart, three up and three down.", "This is the lowest state found from 18 collinear starts. The list's distances and energies, per magnetic atom, are from rougher runs with fewer k-points, on the structure relaxed from parallel spins. With the two compared states relaxed and with the full k-points, this state lies 18.5 meV per magnetic atom below parallel spins. The list leaves out further states, from 0.0 up. The atoms that count as magnetic here are all of the U and 1/3 of the Co."]}}